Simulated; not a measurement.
{"formula": "LaScZn2Ga2", "space_group": "P-3m1", "property": "plasma frequency and Fermi velocity", "method": {"name": "r²SCAN", "program": "The DFT code and BoltzTraP2 26.3.1", "known_error": "In our tests on 28 metals, its plasma frequencies missed the measured ones by 13% in the median and were mostly too high, most of all in the magnets Fe and FeSn, at 1.7 and 2.6 times the measured."}, "notes": ["BoltzTraP2 interpolated the bands from 523 irreducible k-points. The sums over the Fermi surface are at 300 K, without spin–orbit coupling. The plasma frequency is Drude's, unscreened. All electrons are taken to have one mean free path λ, which isn't calculated. Correlations that make electrons heavier are left out."], "structure": {"cell": {"a": 4.348, "c": 7.396}, "sites": [["La", "1a", 0, 0, 0], ["Sc", "1b", 0, 0, 0.5], ["Zn", "2d", "1/3", "2/3", 0.3077], ["Ga", "2d", "1/3", "2/3", 0.714]], "relaxed_in": "r²SCAN", "starting_structure": "a calculated one from the Alexandria database"}, "values": {"plasma_frequency_eV": 3.63, "rms_fermi_velocity_1e5_m_per_s": 4.21, "resistivity_times_mean_free_path_1e-16_ohm_m2": 17.9, "lowest_plasma_frequency_eV": 2.09, "highest_plasma_frequency_eV": 4.19, "resistivity_times_mean_free_path_along_best_axis_1e-16_ohm_m2": 14.1, "resistivity_times_mean_free_path_along_worst_axis_1e-16_ohm_m2": 39.0}, "ground_state": {"method": "r²SCAN", "program": "dft", "energy_above_hull_meV_per_atom": 0, "magnetic_order": "none"}, "notes_on_the_results": {"notes": ["The plasma frequency is 4.19 eV in the ab plane and 2.09 along c, with a root mean square of 3.63. On their own k-mesh, these sums have 0.57 states per eV and atom at the Fermi level.", "The resistivity times λ is 14.1 × 10⁻¹⁶ Ω m² in the ab plane and 39.0 along c, with a harmonic mean of 17.9."]}, "run_times": {"this_property": ["r²SCAN single point with band energies, 2 runs (6 atoms, 450 k-points): 13 s (bands at 82 k-points) and 21 s (bands at 211 k-points) on 4 vCPUs (AMD EPYC).", "r²SCAN single point with band energies, 3 runs (6 atoms, 450 k-points): from 12 s (bands at 320 k-points) to 15 s (bands at 523 k-points) on 16 vCPUs (AMD EPYC), summing to 41 s.", "BoltzTraP2, band interpolation and Boltzmann transport, 3 runs (6 atoms, 5 bands): from 7 s (82 irreducible k-points) to 7 s (523 irreducible k-points) on 4 vCPUs (AMD EPYC), summing to 21 s.", "Together these used 15 vCPU-minutes."]}}